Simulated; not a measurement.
{"formula": "La6P2SeS3", "space_group": "C2/m", "property": "band gap", "method": {"name": "HSE06, without phonons or spin–orbit coupling", "program": "dft", "known_error": "In our tests HSE06 closed several narrow gaps, of up to 0.3 eV, and an optical one of 0.75 eV. A zero can also be false where the real crystal has a lower symmetry."}, "notes": ["The calculation keeps the crystal's symmetry, so it could miss a gap that needs orbitals or charges to order, or atoms to pair."], "values": {"band_gap_eV": 0.0}, "structure": {"cell": {"a": 18.357, "b": 4.218, "c": 8.435, "beta": 103.02}, "sites": [["La", "4i", 0.1685, 0, 0.5807], ["La", "4i", 0.1705, 0, 0.0901], ["La", "4i", 0.498, 0, 0.74], ["P", "4i", 0.334, 0, 0.6679], ["Se", "2a", 0, 0, 0], ["S", "2c", 0, 0, 0.5], ["S", "4i", 0.3351, 0, 0.1661]], "relaxed_in": "r²SCAN+rVV10", "starting_structure": "a calculated one from the Alexandria database"}, "ground_state": {"method": "r²SCAN+rVV10", "program": "dft", "energy_above_hull_meV_per_atom": 8, "band_gap_eV": 0.0, "magnetic_order": "none"}, "run_times": {"this_property": ["HSE06 single point with band energies (12 atoms, 64 k-points, bands at 14 k-points): 13 min on 16 vCPUs (AMD EPYC)."]}}